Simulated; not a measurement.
{"formula": "Y2VO4(AsO4)", "space_group": "I-4m2", "property": "spin–orbit splittings at the band edges", "method": {"name": "r²SCAN with spin–orbit coupling", "program": "dft", "known_error": "In our tests on 11 semiconductors with no atom heavier than tellurium, r²SCAN's split-off energies were typically 5% under the measured ones (in Carrier and Wei, arXiv:cond-mat/0403409), while its gaps are usually too narrow, and its spin splittings have had only one test against measurement (Sakano et al., arXiv:1205.3005)."}, "notes": ["The bands, and so the gap, were made self-consistent with spin–orbit coupling, with no atom moved.", "The remaining notes are on the crystal's structure and ground state.", "In our tests on thirteen oxides of pentavalent V, the gap in r²SCAN was from 13% narrower than the measured one to 30% wider, and more often wider."], "structure": {"cell": {"a": 7.099, "c": 6.291}, "sites": [["Y", "2a", 0, 0, 0], ["Y", "2c", 0, 0.5, 0.25], ["V", "2b", 0, 0, 0.5], ["As", "2d", 0, 0.5, 0.75], ["O", "8i", 0.1837, 0, 0.6747], ["O", "8i", 0.3187, 0, 0.0765]], "relaxed_in": "r²SCAN", "starting_structure": "a calculated one, made by putting other elements into a structure from the Materials Project or the Crystallography Open Database and relaxing it with the learned potential PET-OMat"}, "values": {"r²SCAN_gap_without_the_coupling_eV": 3.84, "r²SCAN_gap_with_the_coupling_eV": 3.84, "valence_top_at": "Γ", "conduction_bottom_at": "Γ", "valence_spin_splitting_meV": 0, "valence_spin_splitting_coefficient_α_eV_Å": "under 0.05", "conduction_spin_splitting_meV": 0, "conduction_spin_splitting_coefficient_α_eV_Å": "under 0.05"}, "ground_state": {"method": "r²SCAN", "program": "dft", "energy_above_hull_meV_per_atom": 0, "magnetic_order": "none"}, "notes_on_the_results": {"notes": ["Without the coupling, neither edge is a threefold level that lies clear of the other bands, so no split-off energy is given.", "Spins at the valence edge: the band's two branches lie within 1 meV of each other. Near Γ they have no splitting that is linear in k, or one with a coefficient under 0.05 eV Å. The fit gives about 0.006, which is too small to be resolved here.", "Spins at the conduction edge: the band's two branches lie within 1 meV of each other. Near Γ they have no splitting that is linear in k, or one with a coefficient under 0.05 eV Å. The fit gives about 0.006, which is too small to be resolved here."]}, "run_times": {"this_property": ["r²SCAN+SOC single point with band energies (12 atoms, 4×4×4 k-mesh, with a search for the band edges over many further k-points): 17 s on 16 vCPUs (AMD EPYC)."]}}